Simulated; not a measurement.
{"formula": "Ca4TiN4", "space_group": "P-1", "property": "point defect", "of": {"defect": "Nb on Ti's site"}, "method": {"name": "DD-RSH-CAM supercell at one k-point, with the atoms held where r²SCAN left them after a search in PBEsol, and corrected for its size", "program": "VASP 6.6.1, with our DFT code for the band gap and the permittivities, and pydefect 0.10.1 for the correction", "known_error": "Seventeen donors' levels were 0.19 eV from measured ones on average, but the six deeper than 0.1 eV were 0.4 off and the worst 1.7."}, "notes": ["Charges from +1 to −1 were calculated, in a supercell of 54 atoms whose images lie 9.8 Å apart. There, at one mean-value k-point, away from Γ, VASP relaxed ten defect structures with PBEsol, and then, with r²SCAN, the best at each charge that the defect held. A relaxation stops, often at its first step in the second functional, once it is predicted to gain under 4 meV more in the first or 8 meV in the second, and that gain is counted. One that runs out of steps may have up to 50 meV left. The size correction (after Kumagai and Oba) uses a static permittivity of 14.0 to 18.1 by axis.", "Only the nearest neighbours are listed, so longer bonds may be left out.", "The remaining notes are on the crystal's structure and ground state.", "The gap in r²SCAN is typically 20 to 30% too narrow, by our tests."], "caution": "Some of these results are doubtful; see the notes after them.", "values": {"host_band_gap_eV": 2.84, "stable_charges": [1, 0], "transition_levels": [{"charges": "+1/0", "above_valence_band_eV": null, "below_conduction_band_eV": null}]}, "structure": {"cell": {"a": 5.972, "b": 6.009, "c": 8.957, "alpha": 71.69, "beta": 79.55, "gamma": 67.97}, "sites": [["Ca", "2i", 0.2287, 0.4204, 0.3231], ["Ca", "2i", 0.2358, 0.9543, 0.1063], ["Ca", "2i", 0.2611, 0.7703, 0.5189], ["Ca", "2i", 0.2706, 0.5191, 0.9274], ["Ti", "2i", 0.284, 0.1523, 0.7435], ["N", "2i", 0.0294, 0.2916, 0.8898], ["N", "2i", 0.1186, 0.1674, 0.5718], ["N", "2i", 0.482, 0.3649, 0.696], ["N", "2i", 0.487, 0.824, 0.8639]], "relaxed_in": "r²SCAN", "starting_structure": "a measured one from the Crystallography Open Database"}, "ground_state": {"method": "r²SCAN", "program": "our DFT code", "energy_above_hull_meV_per_atom": 0, "magnetic_order": "none"}, "notes_on_the_results": {"notes": ["VASP then ran DD-RSH-CAM on two of the defect's structures and on the perfect cell, with the atoms held. Those are the states that were stable in r²SCAN or might become so, with any other spin that lay lowest in PBEsol but that neither of the two could hold, and the hybrid hasn't tested any other charge. The valence-band top is the perfect cell's highest level, moved by r²SCAN's step from its k-point to the true top, and the gap of 2.8 eV is DD-RSH-CAM's by our DFT code. DD-RSH-CAM's share of exact exchange falls from 100% at short range to 18% at long range, which is the inverse of the crystal's electronic permittivity, and is half way between at 0.4 Å. Where a band edge is made of d levels whose shell isn't full, DD-RSH-CAM's gap can be far too wide: by 1 to 3 eV in the monoxides from MnO to NiO (Liu et al., 2020, J. Phys.: Condens. Matter 32, 015502). In our tests it is 0.7 eV too wide in TiO₂, whose shell is empty, and in LiCoO₂, whose cobalt has no moment, it is 6.5 eV where HSE06 gives 4.2.", "A carrier that is widely spread in r²SCAN isn't shown to be localised in the hybrid. In so small a cell its exchange with itself and the size correction then make its level too deep, so that isn't settled.", "As the Fermi level rises through the gap, the defect's charge goes from +1 to 0. (+1/0) isn't settled, and came out 2.67 eV above the valence-band top and 0.17 eV below the conduction-band bottom. No negative state was found to be stable in the gap.", "Counting from the valence-band top, the study from r²SCAN's energies, in HSE06's gap of 2.5 eV, has (+1/0) not settled.", "At a charge of +1, it has 4 N at 1.97 Å, where Ti had 4 N at 1.93 to 1.97 Å. At a charge of 0, with one unpaired electron and 53% of the atoms' spin on four Ca, it has 4 N at 1.95 to 1.99 Å, where Ti had 4 N at 1.93 to 1.97 Å.", "At a charge of 0 the structure wasn't relaxed in the hybrid, and may spread the electron too far in so polar a crystal, so its level may be deeper.", "Where Nb has a partly filled d or f shell, its levels are less sure, since its structures and spins come from semilocal functionals, and a hybrid too can misplace such a shell. At a charge of −1 the extra electrons spread widely from each of the search's usual starting structures that settled in PBEsol, whose conduction band lies too low. So four distorted starting structures were relaxed again at a k-point where that band lies 0.13 eV higher. None gave a settled structure with those electrons localised in the gap. A DX centre isn't ruled out."]}, "run_times": {"this_property": ["Our DFT code, r²SCAN DFPT permittivity and Born charges with their ground state (18 atoms, 60 k-points, further k-points of its own for the field's response): 24 s on 16 vCPUs (AMD EPYC).", "Our DFT code, RPA@r²SCAN dielectric matrix at one q-point with its ground state (18 atoms, 4 k-points, 1,177 empty bands, 150 eV screening cutoff): 41 s on 16 vCPUs (AMD EPYC).", "Our DFT code, DD-RSH-CAM single point (18 atoms, 32 k-points): 2.1 min on 16 vCPUs (AMD EPYC).", "Our DFT code, r²SCAN single point (18 atoms, 32 k-points): 10 s on 4 vCPUs (AMD EPYC).", "Our DFT code, HSE06 single point (18 atoms, 32 k-points): 2.0 min on 16 vCPUs (AMD EPYC).", "Our DFT code, r²SCAN single point with band energies (18 atoms, 75 k-points, bands at 4 k-points): 7 s on 16 vCPUs (AMD EPYC).", "Our DFT code, r²SCAN DFPT Γ-point phonons, permittivity and Born charges with their ground state (18 atoms, 60 k-points, further k-points of its own for the field's response): 84 s on 16 vCPUs (AMD EPYC).", "pydefect, finite-size charge corrections, 14 runs: 1 to 3 s each on 4 vCPUs, summing to 30 s.", "Its runs, timed or not, include those on the perfect crystal, and the semilocal search for the defect's structures."]}}